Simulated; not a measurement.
{"formula": "Al2SnS4", "space_group": "Cccm", "property": "Seebeck coefficient against doping and temperature", "of": {"carriers": "electrons"}, "method": {"name": "Boltzmann equation at a constant relaxation time, on r²SCAN's bands with spin–orbit coupling", "program": "The DFT code and BoltzTraP2 26.3.1", "known_error": "In our only tests with gaps over 1 eV in r²SCAN, on three oxides and TiCoSb, whose gaps reach 2.2 eV, it fell short of all 14 measured coefficients, typically by a third. Our checks add no k-points between the lines that a note describes, so a value can occasionally be off by several times what they show, above all where many bands cross near an edge, as in a supercell."}, "notes": ["Each mass is that of one parabolic band with as many electrons and the same conductivity or Seebeck coefficient.", "The values without an axis are for grains of all orientations side by side.", "While one sign of carrier conducts, the coefficient depends on how the relaxation time changes with energy, and not on its length. The second set of values has scattering in proportion to the density of states, which in doped crystals missed measurements by more, nearly always falling short, and sometimes had the wrong sign.", "Doping only moves the Fermi level in the static crystal's bands, which is crude at 10²¹ per cm³. Phonon drag and polarons are left out, and whether the crystal can be so doped or so heated isn't calculated.", "The remaining notes are on the crystal's structure and ground state.", "The gap in r²SCAN is typically 20 to 30% too narrow, by our tests."], "values": {"net_doping_per_cm3": [1e+18, 1e+19, 1e+20, 1e+21], "seebeck_coefficient_microvolt_per_K": {"300 K": [-502, -305, -125, -58], "600 K": [-604, -406, -220, -104], "900 K": [-681, -483, -292, -140]}, "seebeck_coefficient_with_scattering_by_density_of_states_microvolt_per_K": {"300 K": [-463, -266, -82, 27], "600 K": [-538, -340, -147, -15], "900 K": [-598, -400, -206, -60]}, "seebeck_coefficient_by_axis_microvolt_per_K": {"a": {"300 K": [-535, -338, -152, -98], "600 K": [-660, -463, -276, -149], "900 K": [-742, -544, -351, -179]}, "b": {"300 K": [-502, -305, -126, -60], "600 K": [-606, -409, -223, -98], "900 K": [-680, -482, -291, -134]}, "c": {"300 K": [-498, -301, -119, -39], "600 K": [-590, -392, -204, -94], "900 K": [-666, -468, -277, -134]}}, "conductivity_over_relaxation_time_1e18_per_ohm_m_s": {"300 K": [0.037, 0.36, 3.3, 17], "600 K": [0.028, 0.28, 2.6, 16], "900 K": [0.021, 0.21, 2.0, 15]}, "conductivity_over_relaxation_time_by_axis_1e18_per_ohm_m_s": {"a": {"300 K": [0.0059, 0.06, 0.65, 6.2], "600 K": [0.0063, 0.064, 0.64, 6.4], "900 K": [0.0064, 0.064, 0.64, 6.4]}, "b": {"300 K": [0.056, 0.56, 5.1, 29], "600 K": [0.043, 0.43, 4.0, 26], "900 K": [0.033, 0.33, 3.1, 24]}, "c": {"300 K": [0.048, 0.47, 4.2, 16], "600 K": [0.034, 0.34, 3.0, 16], "900 K": [0.024, 0.24, 2.2, 15]}}, "fermi_level_above_the_conduction_band_bottom_eV": {"300 K": [-0.09, -0.03, 0.05, 0.22], "600 K": [-0.24, -0.12, 0.01, 0.19], "900 K": [-0.43, -0.25, -0.06, 0.16]}, "conductivity_mass_in_electron_masses": {"300 K": [0.77, 0.78, 0.85, 1.7], "600 K": [1.0, 1.0, 1.1, 1.7], "900 K": [1.3, 1.3, 1.4, 1.9]}, "seebeck_mass_in_electron_masses": {"300 K": [1.1, 1.1, 1.0, 2.0], "600 K": [1.2, 1.2, 1.2, 1.9], "900 K": [1.4, 1.4, 1.5, 1.8]}, "highest_power_factor_over_relaxation_time_1e10_W_per_m_K2_s": {"300 K": 5.8, "600 K": 17, "900 K": 29}, "doping_at_that_power_factor_per_cm3": {"300 K": 1e+21, "600 K": 1e+21, "900 K": 1e+21}, "seebeck_coefficient_at_that_power_factor_microvolt_per_K": {"300 K": -58, "600 K": -104, "900 K": -140}, "with_a_coefficient_of_at_least_100_microvolt_per_K": {"highest_power_factor_over_relaxation_time_1e10_W_per_m_K2_s": {"300 K": 5.4}, "doping_at_that_power_factor_per_cm3": {"300 K": 7e+19}, "seebeck_coefficient_at_that_power_factor_microvolt_per_K": {"300 K": -154}}, "gap_of_these_bands_eV": 2.18}, "structure": {"cell": {"a": 5.939, "b": 10.338, "c": 10.358}, "sites": [["Al", "8l", 0.0013, 0.2622, 0], ["Sn", "4a", 0, 0, 0.25], ["S", "8k", 0.25, 0.25, 0.1651], ["S", "8l", 0.2312, 0.9141, 0]], "relaxed_in": "r²SCAN", "starting_structure": "a guess, made by putting other elements into another crystal's structure, and relaxing or resizing it with learned potentials"}, "ground_state": {"method": "r²SCAN", "program": "dft", "energy_above_hull_meV_per_atom": 38, "magnetic_order": "none"}, "notes_on_the_results": {"notes": ["The bands have a gap of 2.18 eV, against a gap of 2.26 eV without spin–orbit coupling.", "Within 0.3 eV of their bottom, the conduction bands have minima at the zone-boundary point k = (0, 1, 0) (one valley). Here k is in the reciprocal axes of the conventional cell. Valleys with a barrier of under 15 meV between them count as one. Where two bands cross, the interpolation can make the crossing look like a valley.", "The sums count the calculated bands' states within 1.2 eV of the band edges, with BoltzTraP2's limit on the Fermi function's argument (fd._FD_XMAX) set to 60. For the second set, our script finds the mean squared velocity at each energy in bins of 0.005 meV, on up to eight randomly shifted k-meshes.", "BoltzTraP2 interpolated the bands from 423 k-points that symmetry leaves distinct, and misses further points near the edges by about 1 meV. The crystal's lattice planes lie up to 10.4 Å apart, so each k-point near a band edge was put on a line of 12 across the zone, at right angles to those planes. As a check, the sums were repeated with lines of half as many, and with a Fourier series that is smoother from one line to the next, each time with other random shifts. That changes the given tables of Seebeck coefficients and conductivities by 1% or less, with a coefficient's size taken as at least 86 μV/K and at most 500.", "The highest power factor is sought among the dopings of 10¹⁷ to 10²¹ per cm³ that give the coefficient the carriers' own sign, and leave the Fermi level within 0.5 eV of the gap. At 300, 600 and 900 K it is still rising at one of those limits. At 300 K its coefficient is under 100 μV/K in size, so the carriers' own conduction of heat would leave a poor thermoelectric."]}, "run_times": {"this_property": ["r²SCAN+SOC single point with band energies, 3 runs (14 atoms, 32 k-points): from 13 s (bands at 28 k-points) to 37 s (bands at 102 k-points) on 16 vCPUs (AMD EPYC), summing to 68 s.", "r²SCAN+SOC single point with band energies, 2 runs (14 atoms, 32 k-points): 73 s (bands at 139 k-points) and 2.1 min (bands at 140 k-points) on 16 vCPUs (Intel Xeon).", "BoltzTraP2, band interpolation and Boltzmann transport, 3 runs (14 atoms, 10 bands): from 8 s (423 irreducible k-points) to 11 s (292 irreducible k-points) on 4 vCPUs (AMD EPYC), summing to 29 s.", "BoltzTraP2, band interpolation and search for valleys (14 atoms, 10 bands, 150 irreducible k-points): 2 s on 4 vCPUs (AMD EPYC).", "Together these used 73 vCPU-minutes."]}}